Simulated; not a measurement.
{"formula": "Ba2SrPt4Sn3", "space_group": "P-4m2", "property": "electric field gradients and quadrupole couplings", "method": {"name": "r²SCAN", "program": "dft", "known_error": "These runs use's own PAW data, which differ from the ground state's."}, "notes": ["The gradients are for atoms at rest. Vzz is the tensor's principal value of largest size. A coupling is the size of eQVzz/h, for the isotope's tabulated quadrupole moment Q (Stone, IAEA, INDC(NDS)-0833, 2021). A site's number counts its element's sites in the structure's order.", "Spin–orbit coupling is left out, which can move the gradients at and beside Pt and Sn. In our tests it moved some heavy elements' by next to nothing, and Bi's in Bi₂Se₃ by over half."], "caution": "Some of these results are doubtful; see the notes after them.", "values": {"sites": {"Ba": {"Vzz_1e21_V_per_m2": -5.8, "asymmetry": 0.43, "isotope": "137Ba", "quadrupole_coupling_size_MHz": 33.1, "highest_NQR_line_MHz": 17.1}, "Sr": {"Vzz_1e21_V_per_m2": 9.02, "asymmetry": 0.0, "isotope": "87Sr", "quadrupole_coupling_size_MHz": 66.5, "highest_NQR_line_MHz": 11.1}, "Pt1": {"Vzz_1e21_V_per_m2": 13.5, "asymmetry": 0.0, "Vzz_axis": "along c"}, "Pt2": {"Vzz_1e21_V_per_m2": 4.28, "asymmetry": 0.0, "Vzz_axis": "along c"}, "Pt3": {"Vzz_1e21_V_per_m2": 42.6, "asymmetry": 0.13, "Vzz_axis": "at right angles to c"}, "Sn1": {"Vzz_1e21_V_per_m2": 3.81, "asymmetry": 0.0}, "Sn2": {"Vzz_1e21_V_per_m2": -3.78, "asymmetry": 0.17}}}, "structure": {"cell": {"a": 4.794, "c": 11.172}, "sites": [["Ba", "2g", 0, 0.5, 0.2675], ["Sr", "1a", 0, 0, 0], ["Pt", "1c", 0.5, 0.5, 0.5], ["Pt", "1d", 0, 0, 0.5], ["Pt", "2g", 0, 0.5, 0.8518], ["Sn", "1b", 0.5, 0.5, 0], ["Sn", "2g", 0, 0.5, 0.6125]], "relaxed_in": "r²SCAN", "starting_structure": "a calculated one from the Alexandria database"}, "ground_state": {"method": "r²SCAN", "program": "dft", "energy_above_hull_meV_per_atom": 94, "magnetic_order": "none"}, "notes_on_the_results": {"notes": ["By Löwdin's projections in the DFT code, Pt1's d orbitals hold 9.14 electrons, and dxy + dx²−y² − (dxz + dyz)/2 − dz² is −0.06, with z along the axis of Vzz; Pt2's d orbitals hold 9.13 electrons, and dxy + dx²−y² − (dxz + dyz)/2 − dz² is −0.02, with z along the axis of Vzz; Pt3's d orbitals hold 9.16 electrons, and dxy + dx²−y² − (dxz + dyz)/2 − dz² is −0.07, with z along the axis of Vzz. These counts move charge from anions to cations, so they compare only between sites with like neighbours, and to about 0.03 electron. A positive imbalance makes Vzz more positive, but uneven p orbitals, which aren't counted, often outweigh it.", "The gradient at Pt1, Pt2 and Pt3 is what is left of large parts that cancel.", "At Ba, Sr, Sn1 and Sn2, a coarser mesh of k-points may change the gradient by up to a quarter, or by 0.04 × 10²¹ V/m² where it is small.", "We haven't compared a gradient at Pt1, Pt2 and Pt3 with measurement, so the known error doesn't cover it."]}, "run_times": {"this_property": ["r²SCAN single point with electric field gradients (10 atoms, 1,440 k-points): 2.8 min on 4 vCPUs (Intel Xeon).", "r²SCAN single point with electric field gradients on a coarser k-mesh as a check (10 atoms, 726 k-points): 51 s on 4 vCPUs (Intel Xeon).", "r²SCAN single point (10 atoms, 384 k-points): 46 s on 4 vCPUs (AMD EPYC).", "Together these used 18 vCPU-minutes."]}}